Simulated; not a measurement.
{"formula": "CaLa3Co2O8", "space_group": "Cm", "property": "band gap and magnetic moments under pressure", "method": {"name": "r²SCAN+U (U = 2.3 eV on Co), from cells of slightly less and more volume with the shape and atoms relaxed, at 0 K", "program": "dft", "known_error": "In our tests of r²SCAN on nine mostly stiff crystals without moments, the gap's dE/d ln V was on average 1.0 eV from the measured one and its dE/dP 7 meV per GPa, though a soft crystal's error per GPa can be many times that, and those tests say nothing of a magnet's slopes."}, "notes": ["The remaining notes are on the crystal's structure and ground state.", "In our tests on oxides, the gap in r²SCAN with a U missed measured ones by 0.5 eV on average, and was about as often too wide as too narrow.", "r²SCAN+U can choose the wrong magnetic order, or give one to a crystal that really has none.", "With a U, an order of the d orbitals can distort a crystal far more than it really does."], "caution": "Some of these results are doubtful; see the notes after them.", "values": {"gap_slope_with_pressure_meV_per_GPa": -4.0, "gap_slope_with_log_volume_eV": 0.55, "least_direct_gap_slope_with_log_volume_eV": 0.74, "log_moment_slope_with_log_volume": 0.2, "hydrostatic_bulk_modulus_GPa": 138}, "structure": {"cell": {"a": 12.599, "b": 5.347, "c": 5.493, "beta": 90.51}, "sites": [["Ca", "2a", 0, 0, 0], ["La", "2a", 0.2161, 0, 0.4985], ["La", "2a", 0.4979, 0, 0.4685], ["La", "2a", 0.7189, 0, 0.975], ["Co", "2a", 0.3629, 0, 0.9847], ["Co", "2a", 0.8639, 0, 0.4853], ["O", "2a", 0.0363, 0, 0.4276], ["O", "2a", 0.1846, 0, 0.9358], ["O", "2a", 0.5344, 0, 0.029], ["O", "2a", 0.6807, 0, 0.5301], ["O", "4b", 0.3464, 0.2541, 0.2421], ["O", "4b", 0.372, 0.2561, 0.7305]], "relaxed_in": "r²SCAN+U (U = 2.3 eV on Co)", "starting_structure": "a calculated one from the Materials Project"}, "ground_state": {"method": "r²SCAN+U", "program": "dft", "energy_above_hull_meV_per_atom": 11, "band_gap_eV": 0.64, "magnetic_order": "antiferromagnetic"}, "notes_on_the_results": {"notes": ["With 2% less and more volume (steps of 0.02 in ln V), and the shape and atoms relaxed, in the same magnetic order, the pressure changes by +2.91 and −2.63 GPa, which is a bulk modulus of 138 GPa. Each 1% of volume changes a by 0.22%, b by 0.31% and c by 0.47%, and the angles too.", "The r²SCAN+U gap changes by −12 meV when squeezed and by +10 meV when stretched, so dE/d ln V is 0.55 eV and dE/dP is −4.0 meV per GPa.", "The least direct gap changes by −14 meV when squeezed and by +16 meV when stretched, so its dE/d ln V is 0.74 eV and its dE/dP is −5.4 meV per GPa.", "The integral of the spin density's size, which is 0.38 μB per atom, changes by −0.39% when squeezed and by +0.42% when stretched, so d ln m/d ln V is 0.20.", "A slope of under 1 eV in the volume is within the method's error, so even its sign is unsure.", "The remaining notes are on the crystal's structure and ground state.", "The crystal's relaxation began in space group Amm2 with 14 atoms in the primitive cell, and didn't keep that symmetry."]}, "run_times": {"this_property": ["r²SCAN+U relaxation in a fixed cell, 7 runs (28 atoms, 100 k-points, spin-polarised): from 68 s (2 steps) to 2.0 min (5 steps) on 16 vCPUs (AMD EPYC), summing to 12 min.", "r²SCAN+U single point with band energies, 3 runs (28 atoms, 100 k-points, bands at 39 k-points, spin-polarised): 56 to 85 s each on 16 vCPUs (AMD EPYC), summing to 3.5 min.", "Together these used 4.1 vCPU-hours."]}}